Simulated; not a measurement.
{"material": "amorphous Si₅₇P₁₆Ti₁₅La₁₂ oxide", "family": "silicate glasses and oxynitrides", "design": {"base": "Si", "second": "Ti", "second_percent": 15, "third": "P", "third_percent": 16, "fourth": "La", "fourth_percent": 12, "nitrogen": 0}, "nominal_atomic_percent": {"La": 3.97, "O": 66.89, "P": 5.3, "Si": 18.87, "Ti": 4.97}, "method": "The learned potential PET-MAD-S 1.6 cooled 6 melts of about 101 atoms (starting temperature 3700 to 4100 K) at 82 to 89 K/ps, with its pressure corrected to DFT's, to 45% of their starting temperature, and then to 300 K in a few ps. r²SCAN+rVV10 then relaxed each glass's atoms and volume at 0 K. Springs kept the hot anions from pairing. So fast a quench leaves more disorder than a real glass has, and the composition may really crystallise or unmix. VASP then calculated the cells in r²SCAN+rVV10 at one k-point, without spin. A cell counts as relaxed if no force is over 0.15 eV/Å. A learned potential proposes how the ions follow a strain or a field, and directions in which it slides are pinned. That can leave one cell's modulus a fifth too high. The moduli are Voigt's averages, an upper bound. Neighbours are counted within 1.32 times the cation's usual distance to its three nearest anions, and their means are over the cations. The mean bond length averages each kind of bond's median. The formation energy is from the elements' crystals and molecules, whose runs had their own cutoff and k-meshes, with no correction. The electrons' responses are plain r²SCAN's. The spectrum is of independent electrons on a finer mesh, with the empty bands raised by HSE06's shift. Tauc's line is fitted where α is 30,000 to 200,000 per cm, and no gap is given where it ends well below the cells' lowest transitions. The index is at 633 nm, from ε∞ in a finite field, with that spectrum's dispersion.", "check_against_measurements": {"summary": "Against measurements on dense films and bulk glasses of oxides and oxynitrides, this method's mean error, and its root-mean-square error in a change, were: density 1% low and 5% (45 cases); Young's modulus 18% low and 21% (29 cases); index 1% high and 3% (34 cases); dielectric constant κ 3% low and 37% (76 cases); Tauc gap 13% low and 23% (31 cases, and 1 with no value). Over amorphous materials of all sorts, they were 1% high and 2% for 50 bond lengths, and 1% high and 13% for 53 coordination numbers. No formation energy or thermal conductivity was compared.", "properties": {"density": {"bar": "met", "least_change_taken_as_resolved": "12%"}, "Young's modulus": {"bar": "missed, with an error in a change of 21% (23% among films), against a bar of 11% and 64% for predicting no change", "least_change_taken_as_resolved": "26%"}, "refractive index": {"bar": "missed, with an error in a change of 4.1% among films, against a bar of 3.5% and 19% for predicting no change", "least_change_taken_as_resolved": "7%"}, "dielectric constant κ": {"bar": "missed, with an error in a change of 37% (45% among films), against a bar of 15% and 90% for predicting no change", "least_change_taken_as_resolved": "57%"}, "Tauc gap": {"bar": "missed, with an error in a change of 23%, against a bar of 9% and 39% for predicting no change", "least_change_taken_as_resolved": "26%"}, "mean bond length": {"bar": "missed, with an error in a change of 2.7% among films, against a bar of 2% and 22% for predicting no change", "least_change_taken_as_resolved": "4%"}, "mean coordination number": {"bar": "missed, with an error in a change of 13% (15% among films), against a bar of 10% and 69% for predicting no change", "least_change_taken_as_resolved": "17%"}}}, "density_g_per_cm3": {"mean": 3.029, "standard_error": 0.065, "cells": 6}, "youngs_modulus_gpa": {"mean": 73.563, "standard_error": 4.353, "cells": 5}, "refractive_index": {"mean": 1.649, "standard_error": 0.016, "cells": 4}, "static_dielectric_constant": {"mean": 6.852, "standard_error": 0.396, "cells": 4}, "tauc_gap_ev": {"mean": 4.682, "standard_error": 0.162, "cells": 4}, "mean_coordination": {"mean": 4.46, "standard_error": 0.045, "cells": 6}, "mean_bond_length_angstrom": {"mean": 1.812, "standard_error": 0.014, "cells": 6}, "formation_energy_ev_per_atom": {"mean": -3.004, "standard_error": 0.012, "cells": 6}, "reuss_lower_bound_on_youngs_modulus_gpa": 65.003, "neighbours": {"La": {"O": {"number": 6.792, "median_distance_angstrom": 2.497}}, "O": {"La": {"number": 0.403, "median_distance_angstrom": 2.497}, "P": {"number": 0.317, "median_distance_angstrom": 1.537}, "Si": {"number": 1.134, "median_distance_angstrom": 1.624}, "Ti": {"number": 0.354, "median_distance_angstrom": 1.879}}, "P": {"O": {"number": 4.0, "median_distance_angstrom": 1.537}}, "Si": {"O": {"number": 4.018, "median_distance_angstrom": 1.624}}, "Ti": {"O": {"number": 4.767, "median_distance_angstrom": 1.879}}}, "spectrum": {"note": "Near and below the gap it includes the defect states that so fast a quench leaves.", "photon_energy_ev": [3.7, 4.2, 4.7, 5.2, 5.7, 6.2, 6.7, 7.2, 7.7], "epsilon_2": [0.0, 0.004, 0.028, 0.165, 0.366, 0.874, 1.17, 1.196, 1.239]}, "notes_on_the_results": {"remarks": ["Cell 3 gave no elastic constants. They came out unstable, which this method's noise can cause.", "Cell 4's response to a field is kept, but is doubtful. ", "HSE06's highest filled and lowest empty levels at Γ, which may be a defect's, lie 4.26, 4.49, 3.99, 4.41 eV apart in the cells. It puts the six levels on each side of the gap 1.30 eV further apart, on average, than r²SCAN does.", "Tauc's line is fitted to the cells' mean r²SCAN spectrum of independent electrons, raised by that much, where α is 30,000 to 200,000 cm⁻¹. α first reaches 10,000 cm⁻¹ at 4.90 eV and 100,000 cm⁻¹ at 5.95 eV.", "The cells' own indices are 1.693, 1.640, 1.620, 1.641, and those cells' mean density is 2.986 g/cm³."]}, "run_times": ["melt and quench on the learned potential PET-MAD-S 1.6 (with VASP's single points, to correct its pressure), 6 runs (97 to 103 atoms): 6,546 to 9,754 s each on 4 vCPUs (AMD EPYC).", "r²SCAN+rVV10 relaxation in VASP, 6 runs (97 to 103 atoms): 338 to 1,916 s each on 16 vCPUs (AMD EPYC, Intel Xeon).", "r²SCAN response to a field in VASP, 4 runs (97 to 103 atoms): 1,600 to 3,538 s each on 16 vCPUs (AMD EPYC, Intel Xeon).", "r²SCAN+rVV10 force constants in VASP, 4 runs (97 to 103 atoms): 842 to 1,169 s each on 16 vCPUs (AMD EPYC).", "r²SCAN+rVV10 elastic constants in VASP, 5 runs (97 to 103 atoms): 913 to 1,386 s each on 16 vCPUs (AMD EPYC, Intel Xeon).", "HSE06 levels in VASP, 4 runs (97 to 103 atoms): 236 to 263 s each on 16 vCPUs (AMD EPYC, Intel Xeon).", "r²SCAN optical spectrum in VASP, 4 runs (97 to 103 atoms): 531 to 3,849 s each on 16 vCPUs (AMD EPYC, Intel Xeon).", "r²SCAN response to a field in VASP (again, by damped steps, as the Born charges had missed their sum rule) (97 atoms): 1,914 s on 16 vCPUs (Intel Xeon).", "r²SCAN+rVV10 elastic constants in VASP, with no result: 1,666 s on 16 vCPUs (AMD EPYC).", "r²SCAN response to a field in VASP (again, by damped steps, as the Born charges had missed their sum rule), with no result: 5,177 s on 16 vCPUs (AMD EPYC)."]}